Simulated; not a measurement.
{"formula": "LaRhIrAs2", "space_group": "P4/nmm", "property": "a calculation that gave no result", "of": {"calculation": "magnetocrystalline anisotropy", "settings": {"functional": "r2SCAN", "self-consistent": false}}, "method": {"name": "magnetocrystalline anisotropy, for the crystal as relaxed in r²SCAN", "program": "dft"}, "notes": ["The remaining notes are on the crystal's structure and ground state.", "The magnetic orders were compared without spin–orbit coupling, which is strong on Rh, and can change which is lowest."], "caution": "The crystal's structure or ground state is in some doubt; see the notes after the results.", "structure": {"origin_choice": 2, "cell": {"a": 4.379, "c": 9.793}, "sites": [["La", "2c", 0.25, 0.25, 0.2555], ["Rh", "2a", 0.75, 0.25, 0], ["Ir", "2c", 0.25, 0.25, 0.6141], ["As", "2b", 0.75, 0.25, 0.5], ["As", "2c", 0.25, 0.25, 0.8673]], "relaxed_in": "r²SCAN", "starting_structure": "a calculated one from the Open Quantum Materials Database"}, "ground_state": {"method": "r²SCAN", "program": "dft", "energy_above_hull_meV_per_atom": 0, "magnetic_order": "antiferromagnetic", "kind_of_order_is_decided_in_this_method": false}, "notes_on_the_results": {"notes": ["The anisotropy is not settled, since the spins' response to spin–orbit coupling could not be solved.", "The remaining notes are on the crystal's structure and ground state.", "The magnetic order is undecided, since the lowest states are too close to rank with confidence. DFT often gives a metal weak moments that the real one lacks, so this one's may not be real."]}, "run_times": {"this_calculation": ["r²SCAN single point with force-theorem magnetic anisotropy (20 atoms, 98 k-points, spin-polarised): 70 s on 16 vCPUs (AMD EPYC).", "pymatgen, Ewald sums of magnetic dipoles: 1 s on 4 vCPUs (Intel Xeon).", "r²SCAN single point with force-theorem magnetic anisotropy, stopped by an error (20 atoms, 98 k-points, 784-point k-mesh for the non-self-consistent bands, spin-polarised): 4.3 min on 16 vCPUs (AMD EPYC).", "Together these used 87 vCPU-minutes."]}}